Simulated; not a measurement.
{"formula": "Y2CoInC", "space_group": "P4/mmm", "property": "electric field gradients and quadrupole couplings", "method": {"name": "r²SCAN", "program": "dft", "known_error": "In our tests on 74 crystals, none a known magnet or with a U, 83 quadrupole couplings lay typically 10% from the measured ones, but small ones can be far off, and in four salts with nearly degenerate d orbitals Fe's Mössbauer splittings were mostly 1.6 to 3 times too large."}, "notes": ["The gradients are for atoms at rest. Vzz is the tensor's principal value of largest size. A coupling is the size of eQVzz/h, for the isotope's tabulated quadrupole moment Q (Stone, IAEA, INDC(NDS)-0833, 2021).", "Spin–orbit coupling is left out, which can move the gradients at and beside In. In our tests it moved some heavy elements' by next to nothing, and Bi's in Bi₂Se₃ by over half.", "The gradients are those of the magnetic state, whose order, uneven filling of the orbitals or slight distortion can give a site a gradient or an asymmetry that the structure's symmetry forbids. Where it makes a site's atoms differ, the largest is given. An NQR line leaves out the hyperfine field of that order, which would split it.", "The remaining notes are on the crystal's structure and ground state.", "r²SCAN puts the magnetic metals Cr, Fe and Co too low in energy beside many of their compounds, so one that has been made can seem unstable, most of all where that element is among its competing phases.", "r²SCAN can give a metal moments that are too large, or that the real one lacks, and can choose the wrong order."], "caution": "Some of these results are doubtful; see the notes after them.", "values": {"sites": {"Y": {"Vzz_1e21_V_per_m2": -11.3, "asymmetry": 0.3}, "Co": {"Vzz_1e21_V_per_m2": -10.7, "asymmetry": 0.0, "isotope": "59Co", "quadrupole_coupling_size_MHz": 109, "highest_NQR_line_MHz": 23.3}, "In": {"Vzz_1e21_V_per_m2": 2.01, "asymmetry": 0.0, "Vzz_axis": "along c", "isotope": "115In", "quadrupole_coupling_size_MHz": 37.5, "highest_NQR_line_MHz": 6.26}, "C": {"Vzz_1e21_V_per_m2": -2.26, "asymmetry": 0.0}}}, "structure": {"cell": {"a": 5.114, "c": 3.715}, "sites": [["Y", "2e", 0, 0.5, 0.5], ["Co", "1a", 0, 0, 0], ["In", "1c", 0.5, 0.5, 0], ["C", "1b", 0, 0, 0.5]], "relaxed_in": "r²SCAN", "starting_structure": "a calculated one from the Alexandria database"}, "ground_state": {"method": "r²SCAN", "program": "dft", "energy_above_hull_meV_per_atom": 89, "magnetic_order": "antiferromagnetic"}, "notes_on_the_results": {"notes": ["By Löwdin's projections, In's p orbital along the axis of Vzz holds 0.79 electrons, and the two across it 0.89 each on average. These counts move charge from anions to cations, so they compare only between sites with like neighbours, and to about 0.03 electron. In our tests an imbalance of under 0.2 electron followed the gradient poorly.", "At Y, Co and C, a coarser mesh of k-points may change the gradient by up to a quarter, or by 0.04 × 10²¹ V/m² where it is small."]}, "run_times": {"this_property": ["r²SCAN single point with electric field gradients, 2 runs (10 atoms, spin-polarised): 44 s (972 k-points) and 62 s (2,016 k-points) on 16 vCPUs (AMD EPYC).", "r²SCAN single point (10 atoms, 512 k-points, spin-polarised): 32 s on 16 vCPUs (AMD EPYC).", "Together these used 37 vCPU-minutes."]}}